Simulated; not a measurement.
{"series": "Ions by the loss of X from Ga(OtBu)X, in the gas", "what_changes": "the ligand X", "about": "These values are gathered from the members' own records, and the series may have further members that aren't given here. A pair of members is compared in the methods that have both. The methods disagree on it if two put it in opposite orders, each by more than any stated margin, and it's otherwise too close to tell if one is within that margin. Signs are counted likewise. A percentage is null where the mean size is within the margin. Agreement between methods doesn't show that they're right.", "quantities": [{"quantity": "the threshold at 0 K of dissociative attachment, with the electron on what is lost, in eV", "methods_and_checks": ["A threshold is the least energy that an electron has to bring for the parts at rest, with no barrier or resonance calculated, and a negative one means that the step gives out energy. Single points in PySCF, in a triple-zeta basis with diffuse functions (quadruple zeta for CCSD(T)), on ωB97X-D3(BJ) structures, with a shared spin–orbit shift and, unless the value is vertical, zero-point energy. A member may never have been made. Each ion has the lowest form that any start reached. Other isomers weren't searched for, and may lie lower. Thresholds of attachment aren't checked against measurements."], "members": [{"member": "e⁻ + GaH(OtBu) → Ga(OtBu) + H⁻ (X = H)", "ωB97M-V": 0.24, "PBE0-D3(BJ)": 0.47, "r²SCAN-D4": 0.53, "B2GP-PLYP-D3(BJ)": 0.48, "CCSD(T)": 0.29}, {"member": "e⁻ + GaMe(OtBu) → Ga(OtBu) + CH3⁻ (X = Me)", "ωB97M-V": 0.81, "PBE0-D3(BJ)": 1.02, "r²SCAN-D4": 1.05, "B2GP-PLYP-D3(BJ)": 0.91, "CCSD(T)": 0.81}], "agreement": {"margin": 0.05, "all methods": {"on_each_member's_sign": {"agree": 2, "disagree": 0}, "on_each_pair's_order": {"agree": 1, "disagree": 0}}, "PBE0-D3(BJ) against ωB97M-V": {"on_each_member's_sign": {"agree": 2, "disagree": 0}, "on_each_pair's_order": {"agree": 1, "disagree": 0}, "mean_difference": 0.22, "mean_absolute_difference_as_percent_of_the_mean_size": 41.9, "mean_absolute_difference_in_changes_between_members_as_percent_of_their_mean_size": 3.5}, "r²SCAN-D4 against ωB97M-V": {"on_each_member's_sign": {"agree": 2, "disagree": 0}, "on_each_pair's_order": {"agree": 1, "disagree": 0}, "mean_difference": 0.265, "mean_absolute_difference_as_percent_of_the_mean_size": 50.5, "mean_absolute_difference_in_changes_between_members_as_percent_of_their_mean_size": 8.8}, "B2GP-PLYP-D3(BJ) against ωB97M-V": {"on_each_member's_sign": {"agree": 2, "disagree": 0}, "on_each_pair's_order": {"agree": 1, "disagree": 0}, "mean_difference": 0.17, "mean_absolute_difference_as_percent_of_the_mean_size": 32.4, "mean_absolute_difference_in_changes_between_members_as_percent_of_their_mean_size": 24.6}, "CCSD(T) against ωB97M-V": {"on_each_member's_sign": {"agree": 2, "disagree": 0}, "on_each_pair's_order": {"agree": 1, "disagree": 0}, "mean_difference": 0.025, "mean_absolute_difference_as_percent_of_the_mean_size": 4.8, "mean_absolute_difference_in_changes_between_members_as_percent_of_their_mean_size": 8.8}}}, {"quantity": "the threshold at 0 K of dissociative ionisation, in eV", "methods_and_checks": ["A threshold is the least energy that an electron has to bring for the parts at rest, with no barrier or resonance calculated, and a negative one means that the step gives out energy. Single points in PySCF, in a triple-zeta basis with diffuse functions (quadruple zeta for CCSD(T)), on ωB97X-D3(BJ) structures, with a shared spin–orbit shift and, unless the value is vertical, zero-point energy. A member may never have been made. Each ion has the lowest form that any start reached. Other isomers weren't searched for, and may lie lower. The check that follows covers only the members that are marked as within it. On 16 measured thresholds of dissociative ionisation (of halomethanes, three hydrides and three carbonyls), ωB97M-V is off by a mean of 0.25 eV (2.1%), which passes the limit of 3% that was set beforehand, as do its trends."], "members": [{"member": "e⁻ + GaH(OtBu) → Ga(OtBu)⁺ + H + 2 e⁻ (X = H)", "ωB97M-V": 9.78, "PBE0-D3(BJ)": 9.62, "r²SCAN-D4": 9.73, "B2GP-PLYP-D3(BJ)": 9.76, "CCSD(T)": 9.9}, {"member": "e⁻ + GaMe(OtBu) → Ga(OtBu)⁺ + CH3 + 2 e⁻ (X = Me)", "ωB97M-V": 9.64, "PBE0-D3(BJ)": 9.51, "r²SCAN-D4": 9.44, "B2GP-PLYP-D3(BJ)": 9.64, "CCSD(T)": 9.75}], "agreement": {"margin": 0.05, "all methods": {"on_each_member's_sign": {"agree": 2, "disagree": 0}, "on_each_pair's_order": {"agree": 1, "disagree": 0}}, "PBE0-D3(BJ) against ωB97M-V": {"on_each_member's_sign": {"agree": 2, "disagree": 0}, "on_each_pair's_order": {"agree": 1, "disagree": 0}, "mean_difference": -0.145, "mean_absolute_difference_as_percent_of_the_mean_size": 1.5, "mean_absolute_difference_in_changes_between_members_as_percent_of_their_mean_size": 21.4}, "r²SCAN-D4 against ωB97M-V": {"on_each_member's_sign": {"agree": 2, "disagree": 0}, "on_each_pair's_order": {"agree": 1, "disagree": 0}, "mean_difference": -0.125, "mean_absolute_difference_as_percent_of_the_mean_size": 1.3, "mean_absolute_difference_in_changes_between_members_as_percent_of_their_mean_size": 107.1}, "B2GP-PLYP-D3(BJ) against ωB97M-V": {"on_each_member's_sign": {"agree": 2, "disagree": 0}, "on_each_pair's_order": {"agree": 1, "disagree": 0}, "mean_difference": -0.01, "mean_absolute_difference_as_percent_of_the_mean_size": 0.1, "mean_absolute_difference_in_changes_between_members_as_percent_of_their_mean_size": 14.3}, "CCSD(T) against ωB97M-V": {"on_each_member's_sign": {"agree": 2, "disagree": 0}, "on_each_pair's_order": {"agree": 1, "disagree": 0}, "mean_difference": 0.115, "mean_absolute_difference_as_percent_of_the_mean_size": 1.2, "mean_absolute_difference_in_changes_between_members_as_percent_of_their_mean_size": 7.1}}}]}